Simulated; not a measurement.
{"formula": "Pb2O3", "space_group": "Cmcm", "property": "Bader charges", "method": {"name": "r²SCAN+rVV10, with Bader's analysis of the density", "program": "our DFT code", "known_error": "In our tests on over 100 crystals, our DFT code's and VASP's mean charges of an element differed by 0.01 e in the median, and by about 0.3 e at most, in perchlorates, where our DFT code's match a calculation with all the electrons."}, "notes": ["Sites are numbered by element in the order of the structure's list, and are given only where an element's atoms differ by 0.05 e or more.", "A Bader charge is not an oxidation state: in a salt it's usually smaller, and in an alloy it also counts how the atoms share the space.", "Our own script averages the atoms' charges, and gives any maximum of the density on a bond between two like atoms of a non-metal or metalloid to those atoms.", "The values leave out spin–orbit coupling.", "The remaining notes are on the crystal's structure and ground state.", "The gap in r²SCAN+rVV10 is typically 20 to 30% too narrow, by our tests."], "caution": "The crystal's structure or ground state is in some doubt; see the notes after the results.", "values": {"mean_charges_e": {"Pb": 1.73, "O": -1.15}, "charges_of_unlike_sites_e": {"Pb1": 2.07, "Pb2": 1.38}, "mean_basin_volumes_Å3": {"Pb": 17.1, "O": 13.6}}, "structure": {"cell": {"a": 3.341, "b": 11.045, "c": 8.15}, "sites": [["Pb", "4a", 0, 0, 0], ["Pb", "4c", 0, 0.2707, 0.25], ["O", "4c", 0, 0.9247, 0.25], ["O", "8f", 0, 0.3729, 0.5358]], "relaxed_in": "r²SCAN+rVV10", "starting_structure": "a calculated one from the Alexandria database"}, "ground_state": {"method": "r²SCAN+rVV10", "program": "our DFT code", "energy_above_hull_meV_per_atom": 16, "magnetic_order": "none"}, "notes_on_the_results": {"notes": ["The remaining notes are on the crystal's structure and ground state.", "The crystal lies 16 meV per atom above another structure of this formula, one from the Materials Project in space group P2_1/c."]}, "run_times": {"this_property": ["Our DFT code, r²SCAN+rVV10 single point with Bader charges (10 atoms, 288 k-points): 17 s on 4 vCPUs (AMD EPYC)."]}}